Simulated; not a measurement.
{"formula": "Mg2MoO4", "space_group": "P4_122", "property": "magnetic ground state among collinear orders", "method": {"name": "r²SCAN+U (U = 2.7 eV on Mo)", "program": "dft", "known_error": "On oxides and halides with a U in our tests, it told rightly whether a magnet has a net moment or is an antiferromagnet in 158 of 184, missed measured ordered moments by 0.3 μB on average, and gave an order to 10 of 11 that really have none."}, "notes": ["The moments are spins alone, and a site's is that within a sphere whose radius is about 0.4 of its atom's shortest bond. That holds only a third to three quarters of a 4d or 5d ion's spin.", "The gap in r²SCAN+U may be too narrow, but a U on Mo or W can also open a gap in a crystal that is really a metal."], "caution": "Some of these results are doubtful; see the notes after them.", "values": {"magnetic_order": "antiferromagnetic", "kind_of_order_is_decided_in_this_method": true, "net_moment_μB_per_formula_unit": 0.0, "site_moments_μB": {"Mo": [1.08, -1.08]}, "list_of_orders": [{"order": "the ground state's order (spins opposed in all of the Mo–Mo pairs at 3.06 Å, none at 5.22 Å, all at 5.26 Å and none at 5.31 Å)", "energy_meV_per_magnetic_atom": -438}, {"order": "spins opposed in all of the Mo–Mo pairs at 3.06 Å, all at 5.22 Å, none at 5.26 Å and none at 5.31 Å", "energy_meV_per_magnetic_atom": -437}, {"order": "spins opposed in half of the Mo–Mo pairs at 3.06 Å, half at 5.22 Å, all at 5.26 Å and all at 5.31 Å", "energy_meV_per_magnetic_atom": -397}, {"order": "spins opposed in half of the Mo–Mo pairs at 3.06 Å, half at 5.22 Å, none at 5.26 Å and all at 5.31 Å", "energy_meV_per_magnetic_atom": -31}, {"order": "parallel spins", "energy_meV_per_magnetic_atom": 0}]}, "structure": {"cell": {"a": 6.028, "c": 8.674}, "sites": [["Mg", "4a", 0, 0.2457, 0], ["Mg", "4c", 0.2454, 0.2454, 0.375], ["Mo", "4b", 0.5, 0.2465, 0], ["O", "8d", 0.0226, 0.2581, 0.7582], ["O", "8d", 0.2545, 0.4842, 0.9939]], "relaxed_in": "r²SCAN+U (U = 2.7 eV on Mo)", "starting_structure": "a calculated one from the Alexandria database"}, "ground_state": {"method": "r²SCAN+U", "program": "dft", "energy_above_hull_meV_per_atom": 30}, "notes_on_the_results": {"notes": ["By their coarse meshes of k-points, the list's energies can be several meV off.", "Spins are opposed in all of the Mo–Mo pairs at 3.06 Å.", "This is the lowest state found from 17 collinear starts. The list's distances and energies, per Mo, are from rougher runs with fewer k-points, on one structure close to the final one. With the two compared states relaxed and with the full k-points, this state lies 44 meV per Mo below parallel spins. The list leaves out further states, from +11.3 up. In the list, the state at 0 is a metal.", "By our own fit to the orders' energies, the couplings compete. So a non-collinear order, which this search leaves out, may be lower.", "Parallel spins gain 688 meV per Mo over the state without moments, to which they first led, when they are relaxed from the opposed order's symmetrised structure and larger moments. That shifts atoms by up to 0.31 Å, and the gain includes any tilts or other moves that come with it. The comparison of the orders is with that state.", "The electrons with a U may settle in several states, and this is the lowest that a search found in this cell.", "A U works against bonds between atoms of Mo or W, and favours moments in their place: in our tests with r²SCAN, it removed the pairs of MoO₂'s measured structure, and took the real La₂Mo₂O₇ from 9 to 67 meV per atom above the hull. Here such atoms have moments and lie near enough to bond, so those moments, the structure and any gap may be false, and the crystal may seem more stable than it is."]}}